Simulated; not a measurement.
{"material": "amorphous Si₅₆Zr₂₃B₂₁ oxide", "nominal_atomic_percent": {"B": 7.25, "O": 65.46, "Si": 19.34, "Zr": 7.94}, "how_its_cells_were_made": "The learned potential PET-MAD-S 1.6 cooled 6 melts of about 100 atoms (starting temperature 4000 to 4500 K) at 110 to 120 K/ps, with its pressure corrected to DFT's, to 45% of their starting temperature, and then to 300 K in a few ps. VASP, in r²SCAN+rVV10 without spin, then relaxed each glass's atoms and volume at 0 K. Springs kept the hot anions from pairing. So fast a quench leaves more disorder than a real glass has, and the composition may really crystallise or unmix.", "cell": "Number 6 of 6. One cell's values scatter about the glass's.", "atoms_in_the_cell": {"B": 8, "O": 66, "Si": 19, "Zr": 8}, "structure": {"method": "A learned potential's quench, last relaxed in r²SCAN+rVV10 by our DFT code.", "cubic_cell_side_angstrom": 11.43, "positions_angstrom": {"B": [[3.8, 7.41, 1.59], [1.17, 11.07, 2.18], [8.42, 8.42, 8.07], [9.92, 9.04, 5.6], [10.84, 3.18, 8.03], [10.3, 0.67, 7.96], [1.95, 6.38, 5.52], [5.32, 3.57, 8.12]], "O": [[4.8, 4.23, 4.7], [0.24, 8.43, 0.32], [11.37, 10.52, 1.98], [10.8, 3.86, 0.3], [1.95, 6.34, 4.15], [8.03, 10.26, 0.31], [4.29, 5.97, 8.52], [5.12, 1.55, 4.94], [0.77, 8.82, 8.64], [4.84, 7.33, 6.11], [6.35, 4.22, 7.47], [9.65, 3.83, 7.91], [9.85, 3.75, 5.05], [5.38, 10.8, 10.16], [6.29, 1.31, 0.3], [7.01, 8.22, 4.97], [1.67, 6.58, 8.68], [4.18, 8.69, 1.62], [4.42, 11.21, 1.28], [2.73, 5.51, 6.24], [2.22, 10.21, 2.36], [10.87, 1.83, 8.35], [3.03, 8.71, 7.41], [2.43, 7.08, 1.64], [3.2, 2.48, 3.44], [0.57, 2.75, 3.87], [7.94, 7.29, 7.44], [4.66, 3.73, 0.28], [0.31, 8.08, 2.94], [7.46, 2.6, 5.64], [4.11, 3.67, 7.42], [6.02, 1.06, 7.35], [5.93, 6.74, 10.56], [5.33, 9.93, 6.56], [1.2, 7.33, 6.19], [10.08, 1.23, 0.35], [5.3, 8.38, 8.59], [7.02, 5.3, 1.1], [3.46, 7.68, 10.44], [9.39, 10.08, 4.88], [7.84, 9.6, 7.83], [0.61, 3.82, 7.86], [9.45, 8.72, 1.86], [0.36, 5.58, 2.15], [7.24, 9.99, 2.79], [4.47, 10.14, 3.74], [7.89, 0.51, 9.26], [4.74, 6.46, 1.46], [9.76, 2.97, 2.48], [5.84, 2.8, 2.82], [10.81, 9.38, 6.59], [1.69, 3.46, 1.52], [5.38, 3.04, 9.36], [9.51, 7.75, 5.43], [9.84, 1.18, 4.31], [1.37, 0.98, 2.18], [1.26, 5.48, 11.14], [9.52, 0.58, 6.83], [10.61, 10.96, 8.68], [8.28, 2.87, 0.32], [7.42, 0.16, 5.27], [9.63, 8.39, 8.75], [3.82, 1.4, 10.76], [7.03, 7.94, 1.19], [2.78, 3.62, 9.82], [7.56, 5.73, 5.51]], "Si": [[10.74, 9.43, 8.21], [6.22, 6.63, 0.73], [11.03, 8.94, 1.74], [0.69, 4.57, 0.91], [6.43, 1.43, 5.87], [4.63, 8.58, 7.09], [9.81, 2.73, 0.88], [9.12, 0.19, 5.33], [1.24, 6.78, 2.77], [10.37, 2.7, 3.96], [1.73, 2.42, 2.77], [3.82, 10.12, 2.28], [1.69, 7.86, 7.65], [4.7, 2.8, 3.95], [4.97, 0.41, 11.33], [4.1, 2.96, 10.42], [7.94, 9.23, 1.54], [4.74, 7.14, 9.55], [7.98, 7.25, 5.79]], "Zr": [[6.27, 9.94, 4.5], [8.22, 0.69, 11.13], [4.92, 5.34, 6.31], [2.36, 4.63, 8.22], [6.4, 10.85, 8.45], [6.42, 3.41, 1.07], [1.55, 7.34, 10.71], [8.41, 4.11, 6.4]]}}, "density": {"method": "The volume that VASP's r²SCAN+rVV10 gave after the learned potential's quench.", "known_error": "It was 4% from the measured density (root mean square) in 45 oxide glasses and dense films.", "g_per_cm3": 2.68}, "thermal_conductivity": {"method": "Calculated by the harmonic theory of Allen and Feldman, in r²SCAN+rVV10 without spin, by our plane-wave PAW DFT code. That relaxed the cell's atoms again at its volume, to 0.003 eV/Å, and found its force constants by perturbation theory, at 500 eV and Γ. They were interpolated to 4×4×4 wavevectors, with the long-ranged forces of the Born charges. A mode's diffusivity sums its couplings to the others by the heat flux, and we gave that sum's delta function a Gaussian's standard deviation of 1.5 meV, which is four spacings of the lower half of the modes. The modes have Bose–Einstein statistics, and the structure is frozen at every temperature. Anharmonicity, the long free paths of sound waves, any electrons' heat and a film's interfaces are left out.", "known_error": "It usually reads low, and it failed its check on films. For about 55 bulk oxide glasses at room temperature, it gave a median 0.8 of the measured value, and 0.65 to 1.1 for eight in ten. About a quarter of those were measured as diffusivities, which we multiplied by our own heat capacities. For 19 oxide and nitride films the median was 0.8 too, but that range was 0.5 to 1.6, and it predicted the changes between one laboratory's films no better than assuming none. In–Zn and In–Ga–Zn oxides read 0.45 to 0.75, and no oxide of Hf or Zr could be checked. Other temperatures are nearly unchecked, and the cold values can be much lower still, as Si₃N₄'s was at 100 K.", "cautions": ["Some of these results are doubtful; see the notes after them."], "at_300_k_w_per_m_k": 0.676, "along_x_y_and_z_at_300_k_w_per_m_k": [0.727, 0.761, 0.539], "by_temperature_w_per_m_k": {"100 K": 0.388, "150 K": 0.503, "200 K": 0.579, "250 K": 0.634, "300 K": 0.676, "400 K": 0.736, "500 K": 0.775, "600 K": 0.801}, "notes_on_the_results": {"cautions": ["In this cell, some interpolated modes away from Γ are imaginary, and are left out."]}}, "dielectric_response": {"method": "Perturbation theory in r²SCAN+rVV10 by our DFT code, on a shifted 2×2×2 mesh, with the ions' part from the harmonic modes at Γ. One soft mode can dominate that part in a cell.", "known_error": "These weren't themselves checked against measurements. In 356 oxide cells both constants were a median 2% above those of a method in VASP, whose static constant erred by about 25% against measured oxides. That one was 1.6 to 1.8 times too high for five of nine films with much La or Zr, and only 0.4 to 0.6 of the four highest measured constants, those of Nb₂O₅, SrTa₂O₆, LaLuO₃ and a bismuth borate.", "electronic_dielectric_constant": 2.49, "static_dielectric_constant": 5.78, "mean_born_charges_e": {"B": 2.34, "O": -1.78, "Si": 3.4, "Zr": 4.3}}, "run_times": ["r²SCAN+rVV10 relaxation, perturbation theory with a field and Allen–Feldman sums in our DFT code (101 atoms): 491 s on 16 vCPUs (AMD EPYC)."]}